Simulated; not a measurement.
{"formula": "AgNbO3", "space_group": "Pm-3m", "property": "band gap", "method": {"name": "HSE06, without phonons or spin–orbit coupling, but for the values that name the coupling", "program": "dft", "known_error": "In our tests on 25 oxides of early transition metals to which it gave 2 to 4 eV, HSE06 missed the measured gap, mostly an edge of absorption, by 0.4 eV on average, and was usually too wide."}, "notes": ["The remaining notes are on the crystal's structure and ground state.", "A real form can lie above another if it is made at high pressure or temperature. DFT can also misrank two forms, as r²SCAN puts rutile above anatase, and hcp Co above bcc."], "values": {"band_gap_eV": 2.71, "gap_type": "indirect", "valence_top_at": "M", "conduction_bottom_at": "X", "least_direct_gap_eV": 3.02, "least_direct_gap_at": "X", "band_gap_with_spin_orbit_eV": 2.7}, "measured": ["Measured on AgNbO3 (phase not stated): band gap 2.9 eV.", "Measured on AgNbO3 (Pbcm): band gap 2.8 eV (polycrystal, UV-vis absorption).", "Measured on AgNbO3 (perovskite): band gap 2.8 eV."], "structure": {"cell": {"a": 3.961}, "sites": [["Ag", "1a", 0, 0, 0], ["Nb", "1b", 0.5, 0.5, 0.5], ["O", "3c", 0, 0.5, 0.5]], "relaxed_in": "r²SCAN", "starting_structure": "a calculated one from the Materials Project"}, "ground_state": {"method": "r²SCAN", "program": "dft", "energy_above_hull_meV_per_atom": 45, "band_gap_eV": 1.8, "magnetic_order": "none"}, "notes_on_the_results": {"notes": ["The gap with spin–orbit coupling is HSE06's, less the 0.01 eV that the coupling takes from the gap in r²SCAN on this structure.", "The remaining notes are on the crystal's structure and ground state.", "The crystal lies 45 meV per atom above another structure of this formula, one built by analogy in space group C2/m."]}, "run_times": {"this_property": ["HSE06 single point with band energies (5 atoms, 128 k-points, bands at 1 k-point): 9 s on 16 vCPUs (AMD EPYC).", "r²SCAN+SOC single point with band energies (5 atoms, 128 k-points, with a search for the band edges over many further k-points): 8 s on 4 vCPUs (AMD EPYC).", "Together these used 2.9 vCPU-minutes.", "Of these, the runs added for a study of the band edges with spin–orbit coupling (methods run: r²SCAN+SOC) used 32 vCPU-seconds.", "A calculation may also rest on runs that weren't added for it."]}}